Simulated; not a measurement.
{"formula": "SrCrTeO6", "space_group": "P312", "property": "electric field gradients and quadrupole couplings", "method": {"name": "r²SCAN", "program": "dft", "known_error": "In our tests on 74 crystals, none a known magnet or with a U, 83 quadrupole couplings lay typically 10% from the measured ones, but small ones can be far off, and in four salts with nearly degenerate d orbitals Fe's Mössbauer splittings were mostly 1.6 to 3 times too large."}, "notes": ["The gradients are for atoms at rest. Vzz is the tensor's principal value of largest size. A coupling is the size of eQVzz/h, for the isotope's tabulated quadrupole moment Q (Stone, IAEA, INDC(NDS)-0833, 2021).", "Spin–orbit coupling is left out, which can move the gradients at and beside Te. In our tests it moved some heavy elements' by next to nothing, and Bi's in Bi₂Se₃ by over half.", "The remaining notes are on the crystal's structure and ground state.", "r²SCAN can choose the wrong magnetic order, or give one to a crystal that really has none."], "caution": "Some of these results are doubtful; see the notes after them.", "structure": {"cell": {"a": 5.118, "c": 5.395}, "sites": [["Sr", "1a", 0, 0, 0], ["Cr", "1d", "1/3", "2/3", 0.5], ["Te", "1f", "2/3", "1/3", 0.5], ["O", "6l", 0.002, 0.3846, 0.7002]], "relaxed_in": "r²SCAN", "starting_structure": "a calculated one, made by putting other elements into a structure from the Materials Project or the Crystallography Open Database and relaxing it with the learned potential PET-OMat"}, "values": {"sites": {"Sr": {"Vzz_1e21_V_per_m2": -5.1, "asymmetry": 0.65, "isotope": "87Sr", "quadrupole_coupling_size_MHz": 37.6, "highest_NQR_line_MHz": 6.05}, "Cr": {"Vzz_1e21_V_per_m2": -8.47, "asymmetry": 0.09, "isotope": "53Cr", "quadrupole_coupling_size_MHz": 30.7, "highest_NQR_line_MHz": 15.4}, "Te": {"Vzz_1e21_V_per_m2": -6.11, "asymmetry": 0.82}, "O": {"Vzz_1e21_V_per_m2": 9.69, "asymmetry": 0.72, "isotope": "17O", "quadrupole_coupling_size_MHz": 6.0, "highest_NQR_line_MHz": 1.66}}}, "ground_state": {"method": "r²SCAN", "program": "dft", "energy_above_hull_meV_per_atom": 13, "magnetic_order": "antiferromagnetic"}, "notes_on_the_results": {"notes": ["By Löwdin's projections, O's p orbital along the axis of Vzz holds 1.50 electrons, and the two across it 1.76 each on average. These counts move charge from anions to cations, so they compare only between sites with like neighbours, and to about 0.03 electron. In our tests such counts followed large changes of a gradient, but not always those of about 10%.", "The gradients are those of the magnetic state, whose order, uneven filling of the orbitals or slight distortion can give a site a gradient or an asymmetry that the structure's symmetry forbids. Where it makes a site's atoms differ, the largest is given. Vzz runs from +6.57 to +9.69 at O and from −5.10 to −4.29 at Sr. An NQR line leaves out the hyperfine field of that order, which would split it.", "Where the asymmetry is near 1, Vzz's sign and axis say little.", "The remaining notes are on the crystal's structure and ground state.", "In its magnetic order, a distortion strains the crystal by up to 1.2% and shifts atoms by up to 0.08 Å, which is averaged out in the structure that is given.", "Without a U, the gap in r²SCAN of a compound with moments on an open d shell can be several times too narrow."]}, "run_times": {"this_property": ["r²SCAN single point with electric field gradients (36 atoms, 98 k-points, spin-polarised): 1.9 min on 16 vCPUs (AMD EPYC).", "r²SCAN single point (36 atoms, 98 k-points, spin-polarised): 2.4 min on 16 vCPUs (AMD EPYC).", "Together these used 70 vCPU-minutes."]}}